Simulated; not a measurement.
{"formula": "Ca4GeBi", "space_group": "C2/c", "property": "magnetic ground state among collinear orders", "method": {"name": "r²SCAN", "program": "dft", "known_error": "On metals with no moment on V to Ni or in an f shell in our tests, it told rightly whether a magnet has a net moment or is an antiferromagnet in 4 of 7, gave moments to 7 of 18 that have no magnetic order, and made weak magnets' moments several times too large. Its competing phases and elements may have used any of our builds. Put on one zero, their energies agreed within 0.13 meV per atom in nine of ten, but about one magnetic run in fifty ended in another state."}, "notes": ["The moments are spins alone, and a site's is that within a sphere whose radius is about 0.4 of its atom's shortest bond.", "A label such as Ca1 counts that element's sites, in the structure's order.", "The values with spin–orbit coupling rest on a further run, with no atom moved and the spins started along c. All the others leave it out."], "caution": "Some of these results are doubtful; see the notes after them.", "values": {"magnetic_order": "ferromagnetic", "kind_of_order_is_decided_in_this_method": true, "net_moment_μB_per_formula_unit": 0.38, "magnetisation_T": 0.023, "site_moments_μB": {"Ca1": 0.03, "Bi": 0.03}, "spin_polarisation_at_fermi_level_percent": -61, "with_spin_orbit": {"net_spin_moment_μB_per_formula_unit": 0.34}, "without_it_on_the_same_k_points": {"net_spin_moment_μB_per_formula_unit": 0.35}, "list_of_orders": [{"order": "parallel spins", "energy_meV_per_magnetic_atom": 0}, {"order": "no moments", "energy_meV_per_magnetic_atom": 13.5}]}, "structure": {"cell": {"a": 9.634, "b": 13.833, "c": 6.85, "beta": 121.75}, "sites": [["Ca", "8f", 0.1146, 0.1733, 0.0937], ["Ca", "8f", 0.2107, 0.4363, 0.2897], ["Ge", "4e", 0, 0.9988, 0.25], ["Bi", "4e", 0, 0.6362, 0.25]], "relaxed_in": "r²SCAN", "starting_structure": "a calculated one from the Alexandria database"}, "ground_state": {"method": "r²SCAN", "program": "dft", "energy_above_hull_meV_per_atom": 98}, "notes_on_the_results": {"notes": ["By their coarse meshes of k-points, the list's energies can be several meV off.", "The polarisation is averaged over about 0.1 eV, and is negative since it favours the minority spin.", "DFT often gives a metal weak moments that the real one lacks, so this one's may not be real.", "This is the lowest state found from eight collinear starts. The list's distances and energies, per magnetic atom, are from rougher runs with fewer k-points, on the structure relaxed from parallel spins. With the two compared states relaxed and with the full k-points, the best other state lies 16.7 meV per magnetic atom higher. Most of the moment lies outside the spheres of the atoms that count as magnetic, so these energies aren't couplings between those atoms' spins. The atoms that count as magnetic here are half of the Ca and all of the Bi."]}}